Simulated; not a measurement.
{"formula": "Sr2Ni7", "space_group": "R-3m", "property": "magnetic ground state among collinear orders", "method": {"name": "r²SCAN", "program": "dft", "known_error": "On metals of V to Ni other than oxides and halides in our tests, it told rightly whether a magnet has a net moment or is an antiferromagnet in 82 of 96, made strong magnets' net moments 14% too large on average, and gave moments to 13 of 22 that have no magnetic order. Its competing phases and elements may have used any of our builds. Put on one zero, their energies agreed within 0.13 meV per atom in nine of ten, but about one magnetic run in fifty ended in another state."}, "notes": ["The moments are spins alone, and a site's is that within a sphere whose radius is about 0.4 of its atom's shortest bond.", "A label such as Sr1 counts that element's sites, in the structure's order.", "Moments that are too large can reverse the polarisation's sign, as they do in iron.", "In our tests r²SCAN made most magnetic metals' net moments too large, a few by over half. A weak moment can be several times too large, and even a large one may not be real."], "caution": "Some of these results are doubtful; see the notes after them.", "values": {"magnetic_order": "ferromagnetic", "kind_of_order_is_decided_in_this_method": false, "net_moment_μB_per_formula_unit": 2.9, "magnetisation_T": 0.25, "site_moments_μB": {"Sr1": -0.05, "Sr2": -0.05, "Ni1": 0.36, "Ni2": 0.6, "Ni3": 0.53, "Ni4": 0.61, "Ni5": 0.46}, "spin_polarisation_at_fermi_level_percent": -56, "list_of_orders": [{"order": "parallel spins", "energy_meV_per_magnetic_atom": 0}, {"order": "spins opposed in none of the Ni3–Ni5 pairs at 2.40 Å, none of the Ni2–Ni5 pairs at 2.41 Å, none of the Ni3–Ni4 pairs at 2.46 Å and all of the Ni5–Ni5 pairs at 4.57 Å (0.5 μB on only 93% of the Ni)", "energy_meV_per_magnetic_atom": 3.5}, {"order": "spins opposed in none of the Ni3–Ni5 pairs at 2.40 Å, all of the Ni3–Ni4 pairs at 2.46 Å and none of the Ni5–Ni5 pairs at 4.57 Å (0.2 to 0.5 μB on only 6/7 of the Ni)", "energy_meV_per_magnetic_atom": 21}]}, "structure": {"cell": {"a": 5.083, "c": 36.136}, "sites": [["Sr", "6c", 0, 0, 0.3521], ["Sr", "6c", 0, 0, 0.449], ["Ni", "3a", 0, 0, 0], ["Ni", "6c", 0, 0, 0.1134], ["Ni", "6c", 0, 0, 0.2213], ["Ni", "9d", 0.5, 0, 0.5], ["Ni", "18h", 0.164, 0.836, 0.94]], "relaxed_in": "r²SCAN", "starting_structure": "a calculated one from the Alexandria database"}, "ground_state": {"method": "r²SCAN", "program": "dft", "energy_above_hull_meV_per_atom": 64}, "notes_on_the_results": {"notes": ["By their coarse meshes of k-points, the list's energies can be several meV off.", "The polarisation is averaged over about 0.1 eV, and is negative since it favours the minority spin.", "The magnetic order is undecided, since the lowest states are too close to rank with confidence. One of them has opposed spins and no net moment, and the values are for another.", "This is the lowest state found from 18 collinear starts. The list's distances and energies, per Ni, are from rougher runs with fewer k-points, on the structure relaxed from parallel spins. With the two compared states relaxed and with the full k-points, the best other state lies 3.0 meV per Ni higher. The list leaves out further states, from +22 up."]}}